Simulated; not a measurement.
{"material": "amorphous Si₅₈Al₄₂ oxynitride with 28% N", "nominal_atomic_percent": {"Al": 16.34, "N": 17.11, "O": 43.99, "Si": 22.57}, "how_its_cells_were_made": "The learned potential PET-MAD-S 1.6 cooled 6 melts of about 101 atoms (starting temperature 3700 to 4300 K) at 82 to 95 K/ps, with its pressure corrected to DFT's, to 45% of their starting temperature, and then to 300 K in a few ps. VASP, in r²SCAN+rVV10 without spin, then relaxed each glass's atoms and volume at 0 K. Springs kept the hot anions from pairing. So fast a quench leaves more disorder than a real glass has, and the composition may really crystallise or unmix.", "cell": "Number 2 of 6. One cell's values scatter about the glass's.", "atoms_in_the_cell": {"Al": 15, "N": 17, "O": 43, "Si": 23}, "structure": {"method": "A learned potential's quench, last relaxed in r²SCAN+rVV10 by our DFT code.", "cubic_cell_side_angstrom": 10.507, "positions_angstrom": {"Al": [[1.1, 0.83, 6.3], [9.46, 6.46, 6.29], [9.44, 2.3, 0.28], [6.63, 7.66, 8.64], [5.93, 2.6, 7.53], [4.42, 9.41, 10.39], [7.04, 10.3, 0.26], [0.78, 6.29, 8.42], [1.66, 2.19, 0.78], [10.45, 5.06, 0.93], [1.17, 8.05, 5.94], [1.34, 5.7, 3.91], [5.38, 6.64, 1.57], [5.37, 2.76, 4.36], [10.03, 2.92, 4.86]], "N": [[2.55, 6.49, 8.16], [4.99, 7.08, 7.96], [9.66, 1.6, 3.67], [10.47, 7.75, 7.36], [2.94, 8.6, 3.55], [6.44, 1.98, 3.21], [9.09, 7.55, 1.16], [3.15, 6.03, 4.5], [8.36, 3.57, 4.63], [3.24, 9.2, 8.92], [5.73, 4.51, 4.75], [9.5, 2.51, 8.86], [2.21, 1.31, 9.67], [6.06, 9.37, 9.5], [7.8, 6.18, 5.55], [8.15, 2.57, 1.55], [6.97, 1.14, 7.93]], "O": [[8.02, 8.22, 3.89], [2.81, 0.85, 7.06], [1.74, 1.54, 4.8], [5.39, 7.7, 4.92], [9.17, 10.33, 7.79], [8.22, 6.96, 9.05], [8.77, 5.05, 0.43], [5.16, 1.94, 5.96], [4.64, 4.88, 9.39], [0.41, 6.68, 5.1], [10.29, 5.0, 7.48], [0.45, 6.39, 10.17], [1.03, 3.94, 4.42], [0.08, 2.36, 6.51], [5.62, 3.51, 0.92], [2.28, 2.54, 2.38], [1.44, 0.04, 2.87], [4.09, 5.46, 1.48], [4.38, 2.51, 8.4], [3.59, 3.37, 4.45], [10.49, 8.96, 9.81], [5.01, 10.06, 6.98], [3.33, 10.14, 1.11], [3.75, 0.19, 4.69], [6.51, 6.65, 0.23], [0.15, 1.16, 1.09], [0.98, 10.2, 7.8], [5.9, 1.03, 0.63], [1.47, 8.19, 1.29], [0.69, 5.65, 2.35], [3.02, 8.17, 6.18], [9.64, 9.65, 2.51], [7.14, 9.32, 1.67], [4.02, 4.68, 6.8], [6.41, 6.53, 2.94], [7.19, 8.76, 7.32], [0.4, 3.46, 0.45], [6.97, 3.9, 7.04], [3.03, 3.43, 0.04], [1.69, 3.5, 8.24], [4.26, 7.98, 1.12], [1.16, 9.74, 5.33], [8.47, 0.63, 10.15]], "Si": [[7.24, 4.54, 5.54], [2.92, 8.74, 1.8], [2.14, 2.82, 3.91], [10.2, 9.19, 8.25], [2.93, 2.7, 9.04], [8.53, 1.13, 8.57], [6.46, 2.25, 1.5], [8.12, 6.48, 0.11], [6.38, 10.03, 7.88], [8.4, 8.63, 2.34], [2.31, 10.12, 4.13], [4.15, 4.84, 5.18], [4.36, 4.34, 0.4], [2.38, 0.07, 8.62], [10.41, 0.53, 2.58], [3.52, 7.9, 7.86], [0.13, 7.84, 0.48], [8.14, 2.44, 3.27], [4.21, 0.64, 6.16], [6.9, 7.13, 4.36], [0.08, 3.35, 7.9], [4.07, 5.66, 8.11], [3.79, 7.61, 4.68]]}}, "density": {"method": "The volume that VASP's r²SCAN+rVV10 gave after the learned potential's quench.", "known_error": "It was 4% from the measured density (root mean square) in 45 oxide glasses and dense films.", "g_per_cm3": 2.83}, "thermal_conductivity": {"method": "Calculated by the harmonic theory of Allen and Feldman, in r²SCAN+rVV10 without spin, by our plane-wave PAW DFT code. That relaxed the cell's atoms again at its volume, to 0.003 eV/Å, and found its force constants by perturbation theory, at 500 eV and Γ. They were interpolated to 4×4×4 wavevectors, with the long-ranged forces of the Born charges. A mode's diffusivity sums its couplings to the others by the heat flux, and we gave that sum's delta function a Gaussian's standard deviation of 1.7 meV, which is four spacings of the lower half of the modes. The modes have Bose–Einstein statistics, and the structure is frozen at every temperature. Anharmonicity, the long free paths of sound waves, any electrons' heat and a film's interfaces are left out.", "known_error": "It usually reads low, and it failed its check on films. For about 55 bulk oxide glasses at room temperature, it gave a median 0.8 of the measured value, and 0.65 to 1.1 for eight in ten. About a quarter of those were measured as diffusivities, which we multiplied by our own heat capacities. For 19 oxide and nitride films the median was 0.8 too, but that range was 0.5 to 1.6, and it predicted the changes between one laboratory's films no better than assuming none. In–Zn and In–Ga–Zn oxides read 0.45 to 0.75, and no oxide of Hf or Zr could be checked. Other temperatures are nearly unchecked, and the cold values can be much lower still, as Si₃N₄'s was at 100 K.", "at_300_k_w_per_m_k": 1.2, "along_x_y_and_z_at_300_k_w_per_m_k": [1.29, 1.14, 1.15], "by_temperature_w_per_m_k": {"100 K": 0.48, "150 K": 0.742, "200 K": 0.938, "250 K": 1.08, "300 K": 1.2, "400 K": 1.34, "500 K": 1.43, "600 K": 1.49}}, "dielectric_response": {"method": "Perturbation theory in r²SCAN+rVV10 by our DFT code, on a shifted 2×2×2 mesh, with the ions' part from the harmonic modes at Γ. One soft mode can dominate that part in a cell.", "known_error": "These weren't themselves checked against measurements. In 356 oxide cells both constants were a median 2% above those of a method in VASP, whose static constant erred by about 25% against measured oxides. That one was 1.6 to 1.8 times too high for five of nine films with much La or Zr, and only 0.4 to 0.6 of the four highest measured constants, those of Nb₂O₅, SrTa₂O₆, LaLuO₃ and a bismuth borate.", "electronic_dielectric_constant": 2.94, "static_dielectric_constant": 7.15, "mean_born_charges_e": {"Al": 2.78, "N": -2.13, "O": -1.84, "Si": 3.2}}, "run_times": ["r²SCAN+rVV10 relaxation, perturbation theory with a field and Allen–Feldman sums in our DFT code (98 atoms): 326 s on 16 vCPUs (AMD EPYC)."]}